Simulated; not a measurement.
{"formula": "Ta6Mo5Ir", "space_group": "Immm", "property": "Bader charges", "method": {"name": "r²SCAN, with Bader's analysis of the density", "program": "our DFT code", "known_error": "In our tests on over 100 crystals, our DFT code's and VASP's mean charges of an element differed by 0.01 e in the median, and by about 0.3 e at most, in perchlorates, where our DFT code's match a calculation with all the electrons."}, "notes": ["Sites are numbered by element in the order of the structure's list, and are given only where an element's atoms differ by 0.05 e or more.", "A Bader charge is not an oxidation state: in a salt it's usually smaller, and in an alloy it also counts how the atoms share the space.", "Our own script averages the atoms' charges, and gives any maximum of the density on a bond between two like atoms of a non-metal or metalloid to those atoms.", "Electrons between the atoms, as in an electride, count as an atom's unless the density has a maximum there.", "The values leave out spin–orbit coupling."], "structure": {"cell": {"a": 4.539, "b": 6.407, "c": 13.626}, "sites": [["Ta", "4g", 0, 0.2472, 0], ["Ta", "8l", 0, 0.2515, 0.3326], ["Mo", "2b", 0, 0.5, 0.5], ["Mo", "4i", 0, 0, 0.1668], ["Mo", "4j", 0.5, 0, 0.3357], ["Ir", "2c", 0.5, 0.5, 0]], "relaxed_in": "r²SCAN", "starting_structure": "a calculated one from the Alexandria database"}, "values": {"mean_charges_e": {"Ta": 0.76, "Mo": -0.52, "Ir": -1.94}, "charges_of_unlike_sites_e": {"Ta1": 0.83, "Ta2": 0.72, "Mo1": -0.52, "Mo2": -0.56, "Mo3": -0.5}, "mean_basin_volumes_Å3": {"Ta": 14.8, "Mo": 17.4, "Ir": 21.9}}, "ground_state": {"method": "r²SCAN", "program": "our DFT code", "energy_above_hull_meV_per_atom": 0, "magnetic_order": "none"}, "run_times": {"this_property": ["Our DFT code, r²SCAN single point with Bader charges (12 atoms, 480 k-points): 31 s on 16 vCPUs (Intel Xeon)."]}}